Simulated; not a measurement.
{"formula": "CsCrUO6(OH)·H2O", "space_group": "P2_1/c", "property": "orbital make-up of the electronic states", "method": {"name": "r²SCAN, with Löwdin's projections of the states", "program": "our DFT code", "known_error": "In our tests on 61 crystals, our DFT code and VASP agreed within 0.05 eV on a centre and 1 point on a share nine times in ten, but another choice of orbitals often changes a share by 10 to 60% of itself, and typically moves a centre by 0.1 eV, or by 0.3 for an early metal's d and 0.7 for a metal's p."}, "notes": ["Our DFT code projects the states on free atoms' orbitals, made orthogonal by Löwdin's method, and our own script averages over energy, so counts and shares are approximate.", "A shell's centre is the mean energy of the middle 80% of its filled states, over all its element's atoms, and its marks are the means around their 10% and 90% points. Its count includes its share of the bonds, so a formally empty shell has one too.", "What a shell has below the lowest energy that is counted, as in the 2s bands of N, O and F, is left out, so its count can be short.", "Energies are from the valence-band top, and states are counted down to −12 eV, or −17 for Cs 5p. A shell may have gaps between its marks, so its centre is a mean and needn't be a level. Weight in a distant band can pull a mark far out, and the centre too.", "In reality the 5f states of U are much changed by spin–orbit coupling and by correlation, which are left out, so their figures are only a rough guide.", "The shares of the highest filled and the lowest empty state are means over any states that are degenerate with them. Those within 0.3 eV can differ, since a flatter band nearby can outweigh that state.", "The rest of the states lies in shells that aren't named, such as most elements' outer s, or in no orbital, as between the atoms. Most metals' empty p shells aren't projected on, so their neighbours' counts and shares take in part of that weight.", "The empty d shell of Cs isn't projected on, so the other atoms' shares take in part of that weight.", "The d shell of U is wide enough to take in part of the neighbours' states, so its weight in the filled states can be too high.", "These states are calculated without spin–orbit coupling, which would split Cs 5p.", "The remaining notes are on the crystal's structure and ground state.", "Where empty 5f levels set the gap, that in r²SCAN can be far narrower than a hybrid functional's, and we haven't tested it against measurement.", "With spin–orbit coupling a gap in r²SCAN is usually too narrow, so it needn't be nearer the real one than the gap without."], "caution": "The crystal's structure or ground state is in some doubt; see the notes after the results.", "values": {"filled_shells": {"Cs 5p": {"electrons_per_atom": 6.0, "centre_eV": -5.44, "lower_mark_eV": -5.6, "upper_mark_eV": -4.5}, "Cr 3d": {"electrons_per_atom": 3.9, "centre_eV": -3.69, "lower_mark_eV": -4.4, "upper_mark_eV": -2.6}, "U 6d": {"electrons_per_atom": 1.6, "centre_eV": -3.08, "lower_mark_eV": -4.9, "upper_mark_eV": -2.0}, "U 5f": {"electrons_per_atom": 2.6, "centre_eV": -1.58, "lower_mark_eV": -3.3, "upper_mark_eV": -0.2}, "O 2p": {"electrons_per_atom": 4.7, "centre_eV": -2.15, "lower_mark_eV": -4.8, "upper_mark_eV": -0.4}, "H 1s": {"electrons_per_atom": 0.3, "centre_eV": -5.69, "lower_mark_eV": -6.3, "upper_mark_eV": -3.0}}, "shares_within_0.3_eV_of_the_valence_band_top_percent": {"O 2p": 81, "U 5f": 14, "the rest": 5}, "shares_within_0.3_eV_of_the_conduction_band_bottom_percent": {"U 5f": 76, "Cr 3d": 14, "O 2p": 8, "U 6d": 1, "the rest": 1}, "shares_of_the_highest_filled_state_percent": {"O 2p": 71, "U 5f": 21, "the rest": 7}, "shares_of_the_lowest_empty_state_percent": {"U 5f": 55, "Cr 3d": 28, "O 2p": 13, "U 6d": 3, "the rest": 2}}, "structure": {"cell": {"a": 8.373, "b": 11.789, "c": 9.37, "beta": 111.95}, "sites": [["Cs", "4e", 0.0791, 0.2107, 0.4795], ["Cr", "4e", 0.3118, 0.6428, 0.4857], ["U", "4e", 0.4761, 0.5755, 0.1786], ["O", "4e", 0.0445, 0.5948, 0.7677], ["O", "4e", 0.1183, 0.6164, 0.3714], ["O", "4e", 0.2794, 0.5003, 0.1418], ["O", "4e", 0.3288, 0.1535, 0.2874], ["O", "4e", 0.3097, 0.7431, 0.0869], ["O", "4e", 0.3883, 0.5347, 0.6024], ["O", "4e", 0.4138, 0.5836, 0.9091], ["O", "4e", 0.4355, 0.6702, 0.3865], ["H", "4e", 0.0067, 0.0235, 0.7789], ["H", "4e", 0.1684, 0.582, 0.8099], ["H", "4e", 0.4328, 0.6586, 0.8754]], "relaxed_in": "r²SCAN", "starting_structure": "a measured one from the Crystallography Open Database"}, "ground_state": {"method": "r²SCAN", "program": "our DFT code", "energy_above_hull_meV_per_atom": 0, "magnetic_order": "none"}, "notes_on_the_results": {"notes": ["The highest energy at which Cs 5p holds most of the states is −5.24 eV, and the next band begins 0.10 eV above that.", "The remaining notes are on the crystal's structure and ground state.", "The ground state's band edges weren't searched for again with spin–orbit coupling, so its gap with that may be too wide."]}, "run_times": {"this_property": ["Our DFT code, r²SCAN single point with density of states (56 atoms, 36 k-points, 245-point k-mesh for the density of states): 3.9 min on 16 vCPUs (AMD EPYC)."]}}